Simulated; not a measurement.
{"formula": "C6H18HgMnN4Sb2Se5", "space_group": "P-1", "property": "band gap", "method": {"name": "HSE06, without phonons or spin–orbit coupling, but for the values that name the coupling", "program": "dft", "known_error": "In our tests on eight chalcogenides of divalent manganese, HSE06 missed the measured gap by 0.3 eV on average, and was about 1 eV too narrow in the one oxide."}, "notes": ["That is with the moments along c, and is only an estimate, since a magnet's band edges may be other states in the two methods.", "Coordinates of k are in the reciprocal axes of the conventional cell.", "The remaining notes are on the crystal's structure and ground state.", "r²SCAN+rVV10 can choose the wrong magnetic order, or give one to a crystal that really has none."], "values": {"band_gap_eV": 2.15, "gap_type": "direct", "valence_top_at": "zone-boundary point k = (0.5, 0, 0.5)", "conduction_bottom_at": "zone-boundary point k = (0.5, 0, 0.5)", "least_direct_gap_eV": 2.15, "band_gap_with_spin_orbit_eV": 2.11}, "structure": {"cell": {"a": 7.51, "b": 10.675, "c": 12.544, "alpha": 69.18, "beta": 78.74, "gamma": 87.26}, "sites": [["N", "2i", -0.0035, 0.285, 0.2723], ["N", "2i", 0.1364, 0.9587, 0.2467], ["N", "2i", 0.206, 0.2236, 0.083], ["N", "2i", 0.4734, 0.2268, 0.2136], ["H", "2i", -0.0136, 0.1194, 0.0709], ["H", "2i", -0.0008, 0.9383, 0.2695], ["H", "2i", 0.0485, 0.3723, 0.272], ["H", "2i", 0.0404, 0.3645, 0.9806], ["H", "2i", 0.1074, 0.7446, 0.6577], ["H", "2i", 0.1522, 0.7739, 0.8269], ["H", "2i", 0.1399, 0.9039, 0.0983], ["H", "2i", 0.1614, 0.6001, 0.8516], ["H", "2i", 0.1652, 0.4265, 0.0582], ["H", "2i", 0.1766, 0.1372, 0.9582], ["H", "2i", 0.196, 0.8752, 0.2941], ["H", "2i", 0.3431, 0.974, 0.1047], ["H", "2i", 0.3696, 0.6541, 0.9514], ["H", "2i", 0.4038, 0.3322, 0.9347], ["H", "2i", 0.4258, 0.4143, 0.0976], ["H", "2i", 0.4413, 0.8516, 0.7833], ["H", "2i", 0.4666, 0.1719, 0.0191], ["H", "2i", 0.5149, 0.2757, 0.2617], ["Hg", "2i", 0.1628, 0.3332, 0.7202], ["Mn", "2i", 0.2012, 0.1335, 0.286], ["Sb", "2i", 0.2954, 0.574, 0.3793], ["Sb", "2i", 0.4323, 0.1714, 0.5315], ["C", "2i", 0.0722, 0.6863, 0.8362], ["C", "2i", 0.0874, 0.3399, 0.0633], ["C", "2i", 0.1349, 0.1181, 0.0517], ["C", "2i", 0.1952, 0.9814, 0.1216], ["C", "2i", 0.3955, 0.262, 0.0244], ["C", "2i", 0.4889, 0.3214, 0.0929], ["Se", "2i", 0.1301, 0.3423, 0.4951], ["Se", "2i", 0.1661, 0.6195, 0.1917], ["Se", "2i", 0.2463, -0.003, 0.4953], ["Se", "2i", 0.3404, 0.096, 0.7549], ["Se", "2i", 0.4034, 0.5227, 0.6884]], "relaxed_in": "r²SCAN+rVV10", "starting_structure": "a measured one from the Crystallography Open Database"}, "ground_state": {"method": "r²SCAN+rVV10", "program": "dft", "energy_above_hull_meV_per_atom": 70, "band_gap_eV": 1.68, "band_gap_with_spin_orbit_eV": 1.64, "magnetic_order": "antiferromagnetic"}, "notes_on_the_results": {"notes": ["The valence bands are as high at the zone-boundary point k = (0.5, 0, 0), to within 0.01 eV.", "The gap with spin–orbit coupling is HSE06's, less the 0.04 eV that the coupling takes from the gap in r²SCAN+rVV10 on this structure."]}, "run_times": {"this_property": ["HSE06 single point with band energies (74 atoms, 6 k-points, bands at 9 k-points, spin-polarised): 3.2 min on 32 vCPUs (AMD EPYC).", "PBEsol+U single point (74 atoms, 4 k-points, spin-polarised): 11 s on 16 vCPUs (AMD EPYC).", "HSE06 single point (74 atoms, 6 k-points, spin-polarised): 91 s on 32 vCPUs (AMD EPYC).", "Together these used 2.6 vCPU-hours."]}}